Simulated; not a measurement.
{"formula": "RbNi(CN)2Cl", "space_group": "I4/mmm", "property": "magnetic ground state among collinear orders", "method": {"name": "r²SCAN", "program": "dft", "known_error": "On insulators without a U in our tests, it told rightly whether a magnet has a net moment or is an antiferromagnet in 124 of 135, missed measured ordered moments by 0.4 μB on average, and gave an order to 9 of 22 that really have none. Its competing phases and elements may have used one too. Put on one zero, their energies agreed within 0.13 meV per atom in nine of ten, but about one magnetic run in fifty ended in another state."}, "notes": ["The moments are spins alone, and a site's is that within a sphere whose radius is about 0.4 of its atom's shortest bond.", "A label such as Ni2 counts that element's sites, in the structure's order."], "caution": "Some of these results are doubtful; see the notes after them.", "values": {"magnetic_order": "antiferromagnetic", "kind_of_order_is_decided_in_this_method": true, "net_moment_μB_per_formula_unit": 0.0, "site_moments_μB": {"Ni2": [1.61, -1.61], "Cl": [0.06, -0.06]}, "list_of_orders": [{"order": "the ground state's order (spins opposed in half of the Ni2–Ni2 pairs at 7.05 Å and half at 7.41 Å)", "energy_meV_per_magnetic_atom": -3.1}, {"order": "parallel spins", "energy_meV_per_magnetic_atom": 0}, {"order": "spins opposed in all of the Ni2–Ni2 pairs at 7.05 Å and half at 7.41 Å", "energy_meV_per_magnetic_atom": 0.0}, {"order": "spins opposed in none of the Ni2–Ni2 pairs at 7.05 Å and all at 7.41 Å", "energy_meV_per_magnetic_atom": 1.0}]}, "structure": {"cell": {"a": 7.054, "c": 10.958}, "sites": [["Rb", "4d", 0, 0.5, 0.25], ["Ni", "2a", 0, 0, 0], ["Ni", "2b", 0, 0, 0.5], ["C", "8h", 0.1827, 0.1827, 0], ["N", "8h", 0.2991, 0.2991, 0], ["Cl", "4e", 0, 0, 0.2745]], "relaxed_in": "r²SCAN", "starting_structure": "a calculated one from the Materials Project"}, "ground_state": {"method": "r²SCAN", "program": "dft", "energy_above_hull_meV_per_atom": 178}, "notes_on_the_results": {"notes": ["By their coarse meshes of k-points, the list's energies can be several meV off.", "Spins are opposed in half of the Ni2–Ni2 pairs at 7.05 Å and in half at 7.41 Å. The spins form alternating (101) layers, 5.9 Å apart. With its spins parallel, the net moment is 1.00 μB per formula unit, which counts the spin outside the spheres too.", "This is the lowest state found from five collinear starts. The list's distances and energies, per magnetic atom, are from rougher runs with fewer k-points, on the structure relaxed from parallel spins. With the full k-points, and relaxed only where that promised a gain, this state lies 3.1 meV per magnetic atom below parallel spins. Relaxing this order promised next to no gain, so its structure is the one to which the parallel start relaxed. The list leaves out the state without moments, which lies at +1512. The atoms that count as magnetic here are half of the Ni.", "Without a U, the gap in r²SCAN of a compound with moments on an open d shell can be several times too narrow."]}}